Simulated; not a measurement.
{"series": "surface segregation, as the crystal changes (dopant: Sn; its sublattice: cation sites; face: (10-10); cover: none)", "what_changes": "the crystal", "about": "These values are gathered from the members' own records, and the series may have further members that aren't given here. A pair of members is compared in the methods that have both. The methods disagree on it if two put it in opposite orders, each by more than any stated margin, and it's otherwise too close to tell if one is within that margin. Signs are counted likewise. A percentage is null where the mean size is within the margin. Agreement between methods doesn't show that they're right.", "quantities": [{"quantity": "the segregation energy from a deep layer to the lowest site in the outermost layer of the atoms that it replaces, with any cover left in place, in eV", "methods_and_checks": ["Plane-wave PAW DFT on slabs in the DFT code, with no zero-point terms. The structures were relaxed with r²SCAN+rVV10, and any other method is a single point on those. This sort of step missed our check against measurements. Against 6 measured segregation enthalpies on Si(001) and Ge(001), r²SCAN+rVV10 was off by 0.29 eV on average (53% of their mean size), and too low in 4. On the same structures the error was 0.30 eV (53%) in HSE06-D3(BJ), 0.26 eV (47%) in rev-vdW-DF2, 0.28 eV (51%) in RPBE. Of 9 differences over 0.3 eV between those cases, r²SCAN+rVV10 had the right sign in 8, and was off by 0.39 eV (72%) on average. The references are all one laboratory's, from growth that may not have reached equilibrium, and no compound was checked. RPBE has no dispersion term, so can put a state that dispersion binds, as it does a large adsorbed molecule, far too high. The methods' agreement is therefore also counted without it. "], "members": [{"member": "AlN", "note": "Its own record lists a doubt. Its deep reference's carrier lies at the surface, so the value depends on that depth.", "r²SCAN+rVV10": -2.77, "HSE06-D3(BJ)": -2.76, "rev-vdW-DF2": -2.76, "RPBE": -2.81}, {"member": "GaN", "note": "Its own record lists a doubt. Its deep reference's carrier is trapped far from the dopant, so the value depends on that depth.", "r²SCAN+rVV10": -1.83, "HSE06-D3(BJ)": -1.78, "rev-vdW-DF2": -1.75, "RPBE": -1.71}, {"member": "InN", "note": "Its own record lists a doubt. On a finer k-mesh, r²SCAN+rVV10 gives 0.17 eV. The program warned of one of its states in HSE06-D3(BJ).", "r²SCAN+rVV10": -0.01, "HSE06-D3(BJ)": 0.04, "rev-vdW-DF2": 0.08, "RPBE": 0.09}], "agreement": {"margin": 0.03, "all methods but RPBE": {"on_each_member's_sign": {"agree": 2, "disagree": 0, "too_close_to_tell": 1}, "on_each_pair's_order": {"agree": 3, "disagree": 0}}, "all methods": {"on_each_member's_sign": {"agree": 2, "disagree": 0, "too_close_to_tell": 1}, "on_each_pair's_order": {"agree": 3, "disagree": 0}}, "HSE06-D3(BJ) against r²SCAN+rVV10": {"on_each_member's_sign": {"agree": 2, "disagree": 0, "too_close_to_tell": 1}, "on_each_pair's_order": {"agree": 3, "disagree": 0}, "mean_difference": 0.0367, "mean_absolute_difference_as_percent_of_the_mean_size": 2.4, "mean_absolute_difference_in_changes_between_members_as_percent_of_their_mean_size": 1.4}, "rev-vdW-DF2 against r²SCAN+rVV10": {"on_each_member's_sign": {"agree": 2, "disagree": 0, "too_close_to_tell": 1}, "on_each_pair's_order": {"agree": 3, "disagree": 0}, "mean_difference": 0.06, "mean_absolute_difference_as_percent_of_the_mean_size": 3.9, "mean_absolute_difference_in_changes_between_members_as_percent_of_their_mean_size": 2.9}, "RPBE against r²SCAN+rVV10": {"on_each_member's_sign": {"agree": 2, "disagree": 0, "too_close_to_tell": 1}, "on_each_pair's_order": {"agree": 3, "disagree": 0}, "mean_difference": 0.06, "mean_absolute_difference_as_percent_of_the_mean_size": 5.6, "mean_absolute_difference_in_changes_between_members_as_percent_of_their_mean_size": 5.8}}}, {"quantity": "the segregation energy from a deep layer to the lowest site in the second outermost layer of the atoms that it replaces, with any cover left in place, in eV", "methods_and_checks": ["Plane-wave PAW DFT on slabs in the DFT code, with no zero-point terms. The structures were relaxed with r²SCAN+rVV10, and any other method is a single point on those. This sort of step missed our check against measurements. Against 6 measured segregation enthalpies on Si(001) and Ge(001), r²SCAN+rVV10 was off by 0.29 eV on average (53% of their mean size), and too low in 4. On the same structures the error was 0.30 eV (53%) in HSE06-D3(BJ), 0.26 eV (47%) in rev-vdW-DF2, 0.28 eV (51%) in RPBE. Of 9 differences over 0.3 eV between those cases, r²SCAN+rVV10 had the right sign in 8, and was off by 0.39 eV (72%) on average. The references are all one laboratory's, from growth that may not have reached equilibrium, and no compound was checked. RPBE has no dispersion term, so can put a state that dispersion binds, as it does a large adsorbed molecule, far too high. The methods' agreement is therefore also counted without it. "], "members": [{"member": "AlN", "note": "Its own record lists a doubt. Its deep reference's carrier lies at the surface, so the value depends on that depth.", "r²SCAN+rVV10": -1.0, "HSE06-D3(BJ)": -1.05, "rev-vdW-DF2": -0.95, "RPBE": -1.03}, {"member": "GaN", "note": "Its own record lists a doubt. Its deep reference's carrier is trapped far from the dopant, so the value depends on that depth.", "r²SCAN+rVV10": -0.82, "HSE06-D3(BJ)": -0.85, "rev-vdW-DF2": -0.74, "RPBE": -0.77}, {"member": "InN", "note": "Its own record lists a doubt. The program warned of one of its states in HSE06-D3(BJ).", "r²SCAN+rVV10": -0.45, "HSE06-D3(BJ)": -0.46, "rev-vdW-DF2": -0.41, "RPBE": -0.4}], "agreement": {"margin": 0.03, "all methods but RPBE": {"on_each_member's_sign": {"agree": 3, "disagree": 0}, "on_each_pair's_order": {"agree": 3, "disagree": 0}}, "all methods": {"on_each_member's_sign": {"agree": 3, "disagree": 0}, "on_each_pair's_order": {"agree": 3, "disagree": 0}}, "HSE06-D3(BJ) against r²SCAN+rVV10": {"on_each_member's_sign": {"agree": 3, "disagree": 0}, "on_each_pair's_order": {"agree": 3, "disagree": 0}, "mean_difference": -0.03, "mean_absolute_difference_as_percent_of_the_mean_size": 4.0, "mean_absolute_difference_in_changes_between_members_as_percent_of_their_mean_size": 7.3}, "rev-vdW-DF2 against r²SCAN+rVV10": {"on_each_member's_sign": {"agree": 3, "disagree": 0}, "on_each_pair's_order": {"agree": 3, "disagree": 0}, "mean_difference": 0.0567, "mean_absolute_difference_as_percent_of_the_mean_size": 7.5, "mean_absolute_difference_in_changes_between_members_as_percent_of_their_mean_size": 7.3}, "RPBE against r²SCAN+rVV10": {"on_each_member's_sign": {"agree": 3, "disagree": 0}, "on_each_pair's_order": {"agree": 3, "disagree": 0}, "mean_difference": 0.0233, "mean_absolute_difference_as_percent_of_the_mean_size": 5.7, "mean_absolute_difference_in_changes_between_members_as_percent_of_their_mean_size": 14.5}}}]}